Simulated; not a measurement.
{"formula": "BaVOF4", "space_group": "Pca2_1", "property": "Bader charges", "method": {"name": "r²SCAN+U (U = 1 eV on V), with Bader's analysis of the density", "program": "our DFT code", "known_error": "In our tests on over 100 crystals, our DFT code's and VASP's mean charges of an element differed by 0.01 e in the median, and by about 0.3 e at most, in perchlorates, where our DFT code's match a calculation with all the electrons."}, "notes": ["A Bader charge is not an oxidation state: in a salt it's usually smaller, and in an alloy it also counts how the atoms share the space.", "Our own script averages the atoms' charges, and gives any maximum of the density on a bond between two like atoms of a non-metal or metalloid to those atoms.", "The remaining notes are on the crystal's structure and ground state.", "In our tests on five chlorides and bromides, the gap in r²SCAN with a U was up to 1.5 eV too narrow. We have tested no fluoride, whose gap may be several eV too narrow.", "r²SCAN+U can choose the wrong magnetic order, or give one to a crystal that really has none.", "A U can give moments to a compound with one d electron that really has none, as it does the metal SrVO₃, and VO₂, whose ions really pair."], "caution": "The crystal's structure or ground state is in some doubt; see the notes after the results.", "structure": {"cell": {"a": 13.657, "b": 5.195, "c": 5.451}, "sites": [["Ba", "4a", 0.0951, 0.2382, 0], ["V", "4a", 0.1747, 0.7993, 0.4964], ["O", "4a", 0.2466, 0.9277, 0.2707], ["F", "4a", 0.0801, 0.6618, 0.2727], ["F", "4a", 0.0824, 0.684, 0.7476], ["F", "4a", 0.0865, 0.0901, 0.5058], ["F", "4a", 0.2326, 0.4775, 0.5287]], "relaxed_in": "r²SCAN+U (U = 1 eV on V)", "starting_structure": "a guess, made by putting other elements into another crystal's structure, and relaxing or resizing it with learned potentials"}, "values": {"mean_charges_e": {"Ba": 1.76, "V": 2.32, "O": -1.07, "F": -0.75}, "mean_basin_volumes_Å3": {"Ba": 23.2, "V": 6.7, "O": 13.2, "F": 13.4}}, "ground_state": {"method": "r²SCAN+U", "program": "our DFT code", "energy_above_hull_meV_per_atom": 0, "magnetic_order": "ferromagnetic", "kind_of_order_is_decided_in_this_method": false}, "notes_on_the_results": {"notes": ["The remaining notes are on the crystal's structure and ground state.", "The magnetic order is undecided, since the lowest states are too close to rank with confidence."]}, "run_times": {"this_property": ["Our DFT code, r²SCAN+U single point with Bader charges (28 atoms, 100 k-points, spin-polarised): 81 s on 16 vCPUs (AMD EPYC)."]}}